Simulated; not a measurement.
{"formula": "RbTl2CuO2", "space_group": "Pnnm", "property": "effective masses", "method": {"name": "r²SCAN+rVV10 without spin–orbit coupling or phonons, as the bare bands' conductivity masses, averaged over each edge's carriers at 300 K", "program": "The DFT code and BoltzTraP2 26.3.1"}, "notes": ["A carrier's mass is the harmonic mean over directions.", "The distance to the next band is the least at one k-point, among the states within 0.1 eV of the edge.", "Spin–orbit coupling on its heavy atoms can change the masses markedly.", "Coordinates of k are in the reciprocal axes of the conventional cell.", "The remaining notes are on the crystal's structure and ground state.", "r²SCAN binds monovalent Cu in oxides too weakly against divalent Cu and the metal, by about 0.1 eV for each Cu atom in our test against measurement. So it makes Cu₂O unstable against CuO and Cu, though the real one is stable.", "r²SCAN+rVV10 puts Cu's and Ag's filled d levels too high, so such a compound's gap is typically 0.8 to 1.5 eV too narrow, and can close."], "caution": "Some of these results are doubtful; see the notes after them.", "values": {"electron_mass_mₑ": 0.43, "electron_masses_by_direction_mₑ": {"along a": 0.24, "along b": 0.5, "along c": 1.3}, "electron_density_of_states_mass_mₑ": 0.52, "effective_density_of_conduction_states_at_300_K_per_cm3": 9.4e+18, "conduction_bottom_at": "Γ", "distance_to_the_next_conduction_band_eV": 0.57, "hole_mass_mₑ": 3.6, "hole_masses_by_direction_mₑ": {"along b": 3.5, "along c": 3.6, "along a": 3.6}, "hole_density_of_states_mass_mₑ": 5.7, "effective_density_of_valence_states_at_300_K_per_cm3": 3.4e+20, "valence_top_at": "near k = (0, 0, 0.18)", "distance_to_the_next_valence_band_eV": 0.0}, "structure": {"cell": {"a": 6.607, "b": 12.049, "c": 3.503}, "sites": [["Rb", "2a", 0, 0, 0], ["Tl", "4g", 0.3732, 0.2173, 0], ["Cu", "2c", 0, 0.5, 0], ["O", "4g", 0.2094, 0.5943, 0]], "relaxed_in": "r²SCAN+rVV10", "starting_structure": "a calculated one from the Alexandria database"}, "ground_state": {"method": "r²SCAN+rVV10", "program": "dft", "energy_above_hull_meV_per_atom": 40, "magnetic_order": "none"}, "notes_on_the_results": {"notes": ["HSE06 puts the valence top at zone-boundary point k = (0.5, 0, 0.5), so the holes' masses may differ from these.", "The gap of these bands, 0.47 eV, is well under HSE06's with spin–orbit coupling, 1.11, so a light band's mass is probably too light."], "on_the_method": {"known_error": "We have no test on bands as narrow as its holes', whose masses depend strongly on the functional, and whose real carriers often hop as small polarons."}}, "run_times": {"this_property": ["r²SCAN+rVV10 single point with band energies, 6 runs (12 atoms, 84 k-points): from 10 s (bands at 48 k-points) to 27 s (bands at 320 k-points) on 16 vCPUs (Intel Xeon), summing to 1.8 min.", "r²SCAN+rVV10 single point with band energies (12 atoms, 84 k-points, bands at 1 k-point): 17 s on 4 vCPUs (Intel Xeon).", "BoltzTraP2, band interpolation and Boltzmann transport (12 atoms, 7 bands, 773 irreducible k-points): 22 s on 4 vCPUs (Intel Xeon).", "Together these used 31 vCPU-minutes."]}}